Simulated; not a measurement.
{"formula": "ScAl3", "space_group": "Pm-3m", "property": "the elastic constants, and the bulk, shear and Young's moduli", "method": {"name": "small strains, starting from the crystal as relaxed in BLYP", "program": "our DFT code", "run_in": "BLYP", "as_run": ["Our DFT code strained the relaxed crystal, in BLYP."], "in_general": "The cell is strained slightly along each independent direction, its atoms are relaxed, and the elastic constants are read from the stresses, in the ground state's own method and magnetic order. The moduli are Hill's means for a dense polycrystal at 0 K. They say how a perfect crystal gives at first, and nothing of when it yields or breaks. Our DFT code, VASP or ABINIT gives the forces and stresses, and our own scripts fit the constants to them. Outside our DFT code they also relax the atoms, and they correct VASP's stress for its cutoff."}, "notes": ["Our DFT code strained the relaxed crystal, in BLYP."], "values": {"bulk_modulus_in_GPa": 75, "shear_modulus_in_GPa": 55, "Young's_modulus_in_GPa": 133}, "structure": {"cell": {"a": 4.151}, "sites": [["Sc", "1a", 0, 0, 0], ["Al", "3c", 0, 0.5, 0.5]], "relaxed_in": "BLYP", "starting_structure": "a calculated one from the Materials Project"}, "notes_on_the_results": {"notes": ["Elastic constants in GPa (atoms relaxed under strains of about 2%): C₁₁ = 158, C₁₂ = 32.9, C₄₄ = 50.9.", "A polycrystal, by Hill's mean: bulk modulus 74.7 GPa, shear modulus 55.3 GPa, Young's modulus 133 GPa, Poisson's ratio 0.20."]}, "run_times": {"this_calculation": ["Our DFT code, BLYP relaxation in a fixed cell for the elastic constants, 2 runs (4 atoms, 18×18×18 k-mesh, 1 step): 2 to 3 s each on 16 vCPUs (AMD EPYC)."]}}